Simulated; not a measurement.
{"molecule": "RhCp(CO)(CNMe)", "what": "How carbonyl(cyclopentadienyl)(methyl isocyanide)rhodium ionises, takes up an electron and breaks into ions, in the gas", "formula": "C8H8NORh", "ligands": {"Cp": "cyclopentadienyl", "CO": "carbonyl", "CNMe": "methyl isocyanide"}, "about": "Each species is calculated as one molecule in vacuum, in its lowest form found. Molecules are chosen to fill series, and some have never been made.", "series": ["The ions of MCp(CO)(CNMe), in the gas", "The ions of RhCp(CO)L (L neutral), in the gas", "Ions by the loss of Cp from MCp(CO)(CNMe), in the gas", "Ions by the loss of Cp from RhCp(CO)L (L neutral), in the gas", "Ions by the loss of CO from MCp(CO)(CNMe), in the gas", "Ions by the loss of CO from RhCp(CO)L (L neutral), in the gas", "Ions by the loss of CNMe from MCp(CO)(CNMe), in the gas", "Ions by the loss of L from RhCp(CO)L (L neutral), in the gas"], "method": {"program": "PySCF 2.15.1, with density fitting. Our own code converges most of its orbitals, by direct minimisation, moves the atoms, and does some of its sums in a faster order.", "structures": "Relaxed in ωB97X-D3(BJ) and def2-TZVP (def2-SVP on C and H past 12 atoms), with core potentials beyond Kr, and with diffuse s and p functions for an anion. Differences of its forces gave the harmonic vibrations. Hirshfeld's charges and spins rest on spherical, spin-restricted Hartree–Fock atoms in their ground configurations, with fractional fillings.", "search": "A neutral's shapes, conformers and spins were searched with the learned potential OrbMol-v2, and then with DFT. Each ion was relaxed in its likely spins, first in def2-SVP, from the neutral's structure, from forms that the potential proposed and, with up to 8 atoms, from stretched and bent ones. It's the lowest form that any start reached, even if its bonds changed. Other isomers weren't searched for, and may lie lower.", "energies": "Differences of single points on those structures, with all electrons and scalar relativity (X2C), in x2c-TZVPPall with diffuse s, p and d functions (on H, x2c-TZVPall with a diffuse s). Each electronic state is the lowest found in ωB97X-D3(BJ), and the other methods start from it. Open shells are unrestricted, and so is a singlet where that was found to lower it. The main method is ωB97M-V, whose VV10 term is added after convergence, and B2GP-PLYP is a double hybrid. Each species has the spin that is lowest in ωB97M-V, unless all three other functionals put another lower. PBE0, and r²SCAN more so, tend to spread a hole or an extra electron too widely, which makes such ions too stable. An anion counts only if it holds its electron, in ωB97M-V and at its own structure, since the energy of one that doesn't depends on the basis.", "shared_terms": "Every method's value includes the same spin–orbit shift, from two-component X2C with Boettger's screening, in a split-valence basis, with 30% exact and 70% non-collinear Slater exchange, whose spin part is scaled where a transition metal's spin would otherwise change. In tests that scaling itself lowered a state by up to 0.14 eV (2% of an ionisation energy), and which states had it isn't recorded. The shift can also miss much of a degenerate level's lowering, which matters most in small radicals of heavy metals. Adiabatic values and thresholds are for 0 K, with the same unscaled zero-point energies. Vertical ones have none. An affinity is positive where the anion lies below the neutral.", "neutrals_whose_search_was_refined_in_PBE0-D3(BJ)_in_dft": ["RhCp(CO)(CNMe)", "Cp", "RhCp(CNMe)", "CO", "RhCp(CO)", "CNMe"]}, "checks_against_measurements": ["On 24 measured vertical ionisation energies of transition metals' compounds (d⁰ and d¹⁰ halides and oxides, metallocenes and two carbonyls), ωB97M-V is off by a mean of 0.22 eV (2.3%), which passes the limit of 5% that was set beforehand, as do its trends. It had no case like this one, so this counts as unchecked.", "On 23 measured adiabatic ionisation energies of transition metals' compounds (small oxides, carbonyls, Cp compounds and three monofluorides), ωB97M-V is off by a mean of 0.22 eV (2.9%), which passes the limit of 5% that was set beforehand, as do its trends. It had no case like this one, so this counts as unchecked.", "On 36 measured adiabatic electron affinities of transition metals' compounds (mostly oxides and carbonyls, with only two halides), ωB97M-V is off by a mean of 0.20 eV (9.8%), which passes the limit of 12% that was set beforehand, as do its trends. It had no case like this one, so this counts as unchecked.", "On 14 measured vertical detachment energies (two thirds of them of metal halides' closed-shell anions), ωB97M-V is off by a mean of 0.13 eV (2.7%), but that is too few to judge. It gave no value for 1 more. Its mean signed error is -2.0%, and its largest is 0.22 eV. Its differences between related molecules are 17% off, and 5 of the 5 that are clearly not zero have the right sign. The other methods' mean errors are PBE0-D3(BJ) 11.1% on 14, r²SCAN-D4 15.0% on 14, B2GP-PLYP-D3(BJ) 5.4% on 14, CCSD(T) 1.2% on 14.", "On 16 measured thresholds of dissociative ionisation (of halomethanes, three hydrides and three carbonyls), ωB97M-V is off by a mean of 0.25 eV (2.1%), which passes the limit of 3% that was set beforehand, as do its trends. It had no case like this one, so this counts as unchecked.", "Vertical affinities and the other thresholds have no check of their own."], "check_of_the_search": "120 of these molecules, of up to 25 atoms, were drawn at random and calculated again from other starts, with twice the search. Of 63 main-group ones, 59 kept their ionisation energies and adiabatic affinity within 0.05 eV (about 0.5% of an ionisation energy), and in 1 a value changed by over 0.2 eV or only one search found the ion. Of 57 with a transition metal, 54 kept their ionisation energies and adiabatic affinity within 0.05 eV (about 0.5% of an ionisation energy), and in none a value changed by over 0.2 eV or only one search found the ion.", "check_in_a_second_code": "Psi4 1.11 repeated ωB97M-V's single points for 56 small molecules drawn at random, from its own first guess and with no search for the electronic state. Of 99 adiabatic ionisation energies and affinities, 88 agree within 0.02 eV (about 0.2% of an ionisation energy, or 1% of an affinity), and 9 differ by over 0.1 eV. In 8 of those Psi4's total energies are the higher, as they would be if it stopped in a higher state. The median difference is 0.3 meV. ", "doubts": ["Some of these results are doubtful; see the notes after them."], "ionisation": {"vertical_ionisation_energy": {"eV": {"ωB97M-V": 6.73, "PBE0-D3(BJ)": 6.71, "r²SCAN-D4": 6.7, "B2GP-PLYP-D3(BJ)": 6.81}, "agreement": "They agree on its sign, and span 0.11 eV (2% of ωB97M-V's).", "of_which_eV": {"spin–orbit": -0.01}}, "adiabatic_ionisation_energy": {"eV": {"ωB97M-V": 6.43, "PBE0-D3(BJ)": 6.51, "r²SCAN-D4": 6.59, "B2GP-PLYP-D3(BJ)": 6.69}, "agreement": "They agree on its sign, and span 0.26 eV (4% of ωB97M-V's).", "of_which_eV": {"zero-point": 0.02, "spin–orbit": -0.01}}, "the_ion's_relaxation_from_the_neutral's_structure_in_ωB97M-V_eV": -0.33, "the_orbital_that_is_emptied_in_ωB97M-V": {"percent_on": {"C 2p": 52, "Rh 4d": 35, "N 2p": 5, "O 2p": 5}, "rms_radius_Å": 2.1, "without_that_electron_it_is_a": "doublet"}}, "attachment": {"adiabatic_electron_affinity": {"eV": {"ωB97M-V": 0.06, "PBE0-D3(BJ)": 0.19, "r²SCAN-D4": 0.42, "B2GP-PLYP-D3(BJ)": 0.12}, "agreement": "They agree on its sign, and span 0.36 eV (600% of ωB97M-V's).", "of_which_eV": {"zero-point": 0.1, "spin–orbit": 0.0}}, "anion's_vertical_detachment_energy": {"eV": {"ωB97M-V": 1.16, "PBE0-D3(BJ)": 1.28, "r²SCAN-D4": 1.34, "B2GP-PLYP-D3(BJ)": 1.17}, "agreement": "They agree on its sign, and span 0.18 eV (16% of ωB97M-V's).", "of_which_eV": {"spin–orbit": 0.0}}, "the_extra_electron's_orbital_in_the_relaxed_anion_in_ωB97M-V": {"percent_on": {"C 2p": 53, "Rh 4d": 25, "C 2s": 8, "N 2p": 7}, "rms_radius_Å": 2.2, "without_that_electron_it_is_a": "singlet"}, "notes": ["At the neutral's structure, RhCp(CO)(CNMe)⁻ isn't bound in these calculations, so no vertical affinity is given.", "With its dipole of 4.4 D in ωB97M-V, the neutral may hold an electron very weakly at its own structure, farther out than these bases reach."]}, "breaking": {"a_threshold_is": "The least energy that an electron has to bring, for two parts at rest in their lowest forms. An ion can appear later than that, since no barrier or rate of breaking is calculated, and attachment happens only at the molecule's resonances, which aren't calculated either. A negative threshold means that the step gives out energy. To break a bond into neutrals or an ion pair, an electron usually has to excite the molecule first, which can take several eV more than the energy given. Only the breaks that are listed were calculated, and another, such as one within a ligand or the loss of H2 or HX, may need less.", "breaks": [{"parts": [{"species": "Rh(CO)(CNMe)", "name": "carbonyl(methyl isocyanide)rhodium", "spins": {"Rh(CO)(CNMe)": "doublet", "Rh(CO)(CNMe)⁺": "singlet", "Rh(CO)(CNMe)⁻": "singlet"}, "in_ωB97M-V_eV": {"adiabatic ionisation energy": 6.85, "adiabatic electron affinity": 1.02}}, {"species": "Cp", "name": "cyclopentadienyl radical", "spins": {"Cp": "doublet", "Cp⁺": "triplet", "Cp⁻": "singlet"}, "in_ωB97M-V_eV": {"adiabatic ionisation energy": 8.32, "adiabatic electron affinity": 1.78}}], "thresholds": [{"bond dissociation energy at 0 K": "RhCp(CO)(CNMe) → Rh(CO)(CNMe) + Cp", "eV": {"ωB97M-V": 3.38, "PBE0-D3(BJ)": 3.51, "r²SCAN-D4": 3.65, "B2GP-PLYP-D3(BJ)": 3.83}, "agreement": "They agree on its sign, and span 0.45 eV (13% of ωB97M-V's).", "of_which_eV": {"zero-point": -0.21, "spin–orbit": -0.08}}, {"dissociative ionisation": "e⁻ + RhCp(CO)(CNMe) → Rh(CO)(CNMe)⁺ + Cp + 2 e⁻", "eV": {"ωB97M-V": 10.22, "PBE0-D3(BJ)": 10.34, "r²SCAN-D4": 10.51, "B2GP-PLYP-D3(BJ)": 10.83}, "agreement": "They agree on its sign, and span 0.61 eV (6% of ωB97M-V's).", "of_which_eV": {"zero-point": -0.16, "spin–orbit": 0.0}, "dissociation_energy_of_RhCp(CO)(CNMe)⁺_into_these_in_ωB97M-V_eV": 3.8}, {"dissociative ionisation": "e⁻ + RhCp(CO)(CNMe) → Rh(CO)(CNMe) + Cp⁺ + 2 e⁻", "eV": {"ωB97M-V": 11.7, "PBE0-D3(BJ)": 11.75, "r²SCAN-D4": 11.84, "B2GP-PLYP-D3(BJ)": 12.02}, "agreement": "They agree on its sign, and span 0.32 eV (3% of ωB97M-V's).", "of_which_eV": {"zero-point": -0.13, "spin–orbit": -0.08}, "dissociation_energy_of_RhCp(CO)(CNMe)⁺_into_these_in_ωB97M-V_eV": 5.27}, {"dissociative attachment": "e⁻ + RhCp(CO)(CNMe) → Rh(CO)(CNMe)⁻ + Cp", "eV": {"ωB97M-V": 2.36, "PBE0-D3(BJ)": 2.09, "r²SCAN-D4": 1.84, "B2GP-PLYP-D3(BJ)": 1.95}, "agreement": "They agree on its sign, and span 0.52 eV (22% of ωB97M-V's).", "of_which_eV": {"zero-point": -0.22, "spin–orbit": 0.0}, "dissociation_energy_of_RhCp(CO)(CNMe)⁻_into_these_in_ωB97M-V_eV": 2.42}, {"dissociative attachment": "e⁻ + RhCp(CO)(CNMe) → Rh(CO)(CNMe) + Cp⁻", "eV": {"ωB97M-V": 1.6, "PBE0-D3(BJ)": 1.77, "r²SCAN-D4": 1.96, "B2GP-PLYP-D3(BJ)": 1.99}, "agreement": "They agree on its sign, and span 0.39 eV (24% of ωB97M-V's).", "of_which_eV": {"zero-point": -0.2, "spin–orbit": -0.08}, "dissociation_energy_of_RhCp(CO)(CNMe)⁻_into_these_in_ωB97M-V_eV": 1.66}, {"ion pair": "e⁻ + RhCp(CO)(CNMe) → Rh(CO)(CNMe)⁺ + Cp⁻ + e⁻", "eV": {"ωB97M-V": 8.44, "PBE0-D3(BJ)": 8.61, "r²SCAN-D4": 8.82, "B2GP-PLYP-D3(BJ)": 9.0}, "agreement": "They agree on its sign, and span 0.56 eV (7% of ωB97M-V's).", "of_which_eV": {"zero-point": -0.16, "spin–orbit": 0.0}}]}, {"parts": [{"species": "RhCp(CNMe)", "name": "(cyclopentadienyl)(methyl isocyanide)rhodium", "spins": {"RhCp(CNMe)": "triplet", "RhCp(CNMe)⁺": "doublet", "RhCp(CNMe)⁻": "doublet"}, "in_ωB97M-V_eV": {"adiabatic ionisation energy": 5.79, "adiabatic electron affinity": 1.07}}, {"species": "CO", "name": "carbon monoxide", "spins": {"CO": "singlet", "CO⁺": "doublet"}, "in_ωB97M-V_eV": {"adiabatic ionisation energy": 14.21}, "notes": ["No form of CO⁻ was found that holds its electron and lies less than 1 eV above CO, in ωB97X-D3(BJ) and without zero-point energy."]}], "thresholds": [{"bond dissociation energy at 0 K": "RhCp(CO)(CNMe) → RhCp(CNMe) + CO", "eV": {"ωB97M-V": 2.22, "PBE0-D3(BJ)": 2.5, "r²SCAN-D4": 2.65, "B2GP-PLYP-D3(BJ)": 2.83}, "agreement": "They agree on its sign, and span 0.61 eV (27% of ωB97M-V's).", "of_which_eV": {"zero-point": -0.13, "spin–orbit": -0.01}}, {"dissociative ionisation": "e⁻ + RhCp(CO)(CNMe) → RhCp(CNMe)⁺ + CO + 2 e⁻", "eV": {"ωB97M-V": 8.01, "PBE0-D3(BJ)": 8.35, "r²SCAN-D4": 8.59, "B2GP-PLYP-D3(BJ)": 8.57}, "agreement": "They agree on its sign, and span 0.58 eV (7% of ωB97M-V's).", "of_which_eV": {"zero-point": -0.09, "spin–orbit": -0.01}, "dissociation_energy_of_RhCp(CO)(CNMe)⁺_into_these_in_ωB97M-V_eV": 1.58}, {"dissociative ionisation": "e⁻ + RhCp(CO)(CNMe) → RhCp(CNMe) + CO⁺ + 2 e⁻", "eV": {"ωB97M-V": 16.43, "PBE0-D3(BJ)": 16.48, "r²SCAN-D4": 16.49, "B2GP-PLYP-D3(BJ)": 16.86}, "agreement": "They agree on its sign, and span 0.43 eV (3% of ωB97M-V's).", "of_which_eV": {"zero-point": -0.12, "spin–orbit": -0.01}, "dissociation_energy_of_RhCp(CO)(CNMe)⁺_into_these_in_ωB97M-V_eV": 10.0}, {"dissociative attachment": "e⁻ + RhCp(CO)(CNMe) → RhCp(CNMe)⁻ + CO", "eV": {"ωB97M-V": 1.14, "PBE0-D3(BJ)": 1.37, "r²SCAN-D4": 1.34, "B2GP-PLYP-D3(BJ)": 1.55}, "agreement": "They agree on its sign, and span 0.41 eV (36% of ωB97M-V's).", "of_which_eV": {"zero-point": -0.19, "spin–orbit": -0.01}, "dissociation_energy_of_RhCp(CO)(CNMe)⁻_into_these_in_ωB97M-V_eV": 1.21}, {"ion pair": "e⁻ + RhCp(CO)(CNMe) → RhCp(CNMe)⁻ + CO⁺ + e⁻", "eV": {"ωB97M-V": 15.36, "PBE0-D3(BJ)": 15.35, "r²SCAN-D4": 15.17, "B2GP-PLYP-D3(BJ)": 15.58}, "agreement": "They agree on its sign, and span 0.41 eV (3% of ωB97M-V's).", "of_which_eV": {"zero-point": -0.18, "spin–orbit": -0.01}}]}, {"parts": [{"species": "RhCp(CO)", "name": "carbonyl(cyclopentadienyl)rhodium", "spins": {"RhCp(CO)": "singlet", "RhCp(CO)⁺": "doublet", "RhCp(CO)⁻": "doublet"}, "in_ωB97M-V_eV": {"adiabatic ionisation energy": 6.74, "adiabatic electron affinity": 1.44}}, {"species": "CNMe", "name": "methyl isocyanide", "spins": {"CNMe": "singlet", "CNMe⁺": "doublet", "CNMe⁻": "doublet"}, "in_ωB97M-V_eV": {"adiabatic ionisation energy": 11.43, "adiabatic electron affinity, to CNMe⁻ (as loosely held pieces)": -0.23}, "notes": ["CNMe⁻ has 1 stretched or broken N–C bond (3.40 Å). Without the long bond, its pieces are CN (Hirshfeld charge -0.92) and CH3 (Hirshfeld charge -0.08).", "In the search's def2-SVP, the lowest form with the neutral's bonds is a doublet 0.9 eV higher, which may not be a minimum."]}], "thresholds": [{"bond dissociation energy at 0 K": "RhCp(CO)(CNMe) → RhCp(CO) + CNMe", "eV": {"ωB97M-V": 2.2, "PBE0-D3(BJ)": 2.47, "r²SCAN-D4": 2.6, "B2GP-PLYP-D3(BJ)": 2.58}, "agreement": "They agree on its sign, and span 0.40 eV (18% of ωB97M-V's).", "of_which_eV": {"zero-point": -0.1, "spin–orbit": -0.01}}, {"dissociative ionisation": "e⁻ + RhCp(CO)(CNMe) → RhCp(CO)⁺ + CNMe + 2 e⁻", "eV": {"ωB97M-V": 8.94, "PBE0-D3(BJ)": 9.23, "r²SCAN-D4": 9.4, "B2GP-PLYP-D3(BJ)": 9.47}, "agreement": "They agree on its sign, and span 0.53 eV (6% of ωB97M-V's).", "of_which_eV": {"zero-point": -0.07, "spin–orbit": -0.01}, "dissociation_energy_of_RhCp(CO)(CNMe)⁺_into_these_in_ωB97M-V_eV": 2.51}, {"dissociative ionisation": "e⁻ + RhCp(CO)(CNMe) → RhCp(CO) + CNMe⁺ + 2 e⁻", "eV": {"ωB97M-V": 13.63, "PBE0-D3(BJ)": 13.65, "r²SCAN-D4": 13.66, "B2GP-PLYP-D3(BJ)": 13.84}, "agreement": "They agree on its sign, and span 0.21 eV (2% of ωB97M-V's).", "of_which_eV": {"zero-point": -0.1, "spin–orbit": -0.01}, "dissociation_energy_of_RhCp(CO)(CNMe)⁺_into_these_in_ωB97M-V_eV": 7.2}, {"dissociative attachment": "e⁻ + RhCp(CO)(CNMe) → RhCp(CO)⁻ + CNMe", "eV": {"ωB97M-V": 0.75, "PBE0-D3(BJ)": 0.96, "r²SCAN-D4": 0.95, "B2GP-PLYP-D3(BJ)": 0.94}, "agreement": "They agree on its sign, and span 0.21 eV (28% of ωB97M-V's).", "of_which_eV": {"zero-point": -0.16, "spin–orbit": -0.01}, "dissociation_energy_of_RhCp(CO)(CNMe)⁻_into_these_in_ωB97M-V_eV": 0.82}, {"dissociative attachment": "e⁻ + RhCp(CO)(CNMe) → RhCp(CO) + CNMe⁻ (as loosely held pieces)", "eV": {"ωB97M-V": 2.43, "PBE0-D3(BJ)": 2.79, "r²SCAN-D4": 2.69, "B2GP-PLYP-D3(BJ)": 2.75}, "agreement": "They agree on its sign, and span 0.36 eV (15% of ωB97M-V's).", "of_which_eV": {"zero-point": -0.36, "spin–orbit": -0.01}, "dissociation_energy_of_RhCp(CO)(CNMe)⁻_into_these_in_ωB97M-V_eV": 2.49}, {"ion pair": "e⁻ + RhCp(CO)(CNMe) → RhCp(CO)⁺ + CNMe⁻ (as loosely held pieces) + e⁻", "eV": {"ωB97M-V": 9.17, "PBE0-D3(BJ)": 9.55, "r²SCAN-D4": 9.5, "B2GP-PLYP-D3(BJ)": 9.64}, "agreement": "They agree on its sign, and span 0.47 eV (5% of ωB97M-V's).", "of_which_eV": {"zero-point": -0.33, "spin–orbit": -0.01}}]}], "notes": ["In ωB97M-V the lowest dissociative ionisation here is e⁻ + RhCp(CO)(CNMe) → RhCp(CNMe)⁺ + CO + 2 e⁻, at 8.01 eV. It's the lowest in the other methods too.", "In ωB97M-V the lowest dissociative attachment here is e⁻ + RhCp(CO)(CNMe) → RhCp(CO)⁻ + CNMe, at 0.75 eV. It's the lowest in the other methods too."]}, "structures": [{"species": "RhCp(CO)(CNMe)", "spin": "singlet", "in_ωB97X-D3(BJ)": {"parts": [{"part": "Rh", "count": 1, "Hirshfeld_charge_e": 0.19}, {"part": "Cp", "count": 1, "distances_Å": {"Rh–C": [2.219, 2.277, 2.278, 2.301, 2.301]}, "Hirshfeld_charge_e": -0.16}, {"part": "CO", "count": 1, "distances_Å": {"Rh–C": 1.843}, "Hirshfeld_charge_e": -0.12}, {"part": "CNMe", "count": 1, "distances_Å": {"Rh–C": 1.911}, "Hirshfeld_charge_e": 0.09}], "angles_degrees": {"C–Rh–C": [90], "C–Rh–Cp": [133, 137]}, "zero_point_energy_eV": 3.844, "atoms_Å": "Rh 0.000 0.000 0.000; C 0.390 0.277 2.226; C 0.831 1.468 1.530; C -0.294 2.080 0.940; C -1.420 1.222 1.190; C -1.006 0.159 2.064; H 1.028 -0.387 2.808; H 1.854 1.843 1.504; H -0.303 3.000 0.357; H -2.445 1.418 0.874; H -1.645 -0.621 2.476; C -0.964 -0.501 -1.489; O -1.564 -0.813 -2.418; C 1.514 -0.958 -0.665; N 2.448 -1.535 -1.054; C 3.576 -2.242 -1.540; H 3.284 -2.851 -2.408; H 4.362 -1.535 -1.845; H 3.971 -2.904 -0.755"}}, {"species": "RhCp(CO)(CNMe)⁺", "spin": "doublet", "⟨S²⟩_in_ωB97M-V": 0.75, "starts_relaxed": {"by the learned potential": 36, "by DFT": 2}, "in_ωB97X-D3(BJ)": {"parts": [{"part": "Rh", "count": 1, "Hirshfeld_charge_e": 0.37, "Hirshfeld_spin": 0.6}, {"part": "Cp", "count": 1, "distances_Å": {"Rh–C": [2.19, 2.194, 2.225, 2.229, 2.248]}, "Hirshfeld_charge_e": 0.26, "Hirshfeld_spin": 0.3}, {"part": "CO", "count": 1, "distances_Å": {"Rh–C": 1.94}, "Hirshfeld_charge_e": 0.09, "Hirshfeld_spin": 0.06}, {"part": "CNMe", "count": 1, "distances_Å": {"Rh–C": 2.001}, "Hirshfeld_charge_e": 0.28, "Hirshfeld_spin": 0.05}], "angles_degrees": {"C–Rh–C": [95], "C–Rh–Cp": [130, 131]}, "zero_point_energy_eV": 3.868, "atoms_Å": "Rh 0.000 0.000 0.000; C 0.605 0.402 2.066; C 0.867 1.594 1.295; C -0.366 2.053 0.776; C -1.402 1.153 1.231; C -0.805 0.187 2.091; H 1.349 -0.179 2.611; H 1.845 2.042 1.119; H -0.510 2.920 0.132; H -2.467 1.253 1.022; H -1.323 -0.626 2.600; C -0.878 0.062 -1.728; O -1.396 0.159 -2.727; C 1.608 -0.985 -0.670; N 2.548 -1.536 -1.042; C 3.710 -2.224 -1.512; H 3.400 -3.000 -2.224; H 4.373 -1.504 -2.008; H 4.224 -2.683 -0.656"}}, {"species": "RhCp(CO)(CNMe)⁻", "spin": "doublet", "⟨S²⟩_in_ωB97M-V": 0.77, "starts_relaxed": {"by the learned potential": 32, "by DFT": 2}, "in_ωB97X-D3(BJ)": {"parts": [{"part": "Rh", "count": 1, "Hirshfeld_charge_e": 0.19, "Hirshfeld_spin": 0.3}, {"part": "Cp", "count": 1, "distances_Å": {"Rh–C": [2.385, 2.39, 2.402, 2.424, 2.43]}, "Hirshfeld_charge_e": -0.51, "Hirshfeld_spin": 0.12}, {"part": "CO", "count": 1, "distances_Å": {"Rh–C": 1.803}, "Hirshfeld_charge_e": -0.27, "Hirshfeld_spin": 0.01}, {"part": "CNMe", "count": 1, "distances_Å": {"Rh–C": 1.949}, "Hirshfeld_charge_e": -0.41, "Hirshfeld_spin": 0.57}], "angles_degrees": {"C–Rh–C": [90], "C–Rh–Cp": [128, 142]}, "zero_point_energy_eV": 3.742, "atoms_Å": "Rh 0.000 0.000 0.000; C -0.266 0.000 2.375; C 0.065 1.346 2.015; C -0.985 1.860 1.215; C -1.965 0.828 1.070; C -1.537 -0.307 1.821; H 0.347 -0.665 2.985; H 0.989 1.865 2.272; H -1.028 2.853 0.768; H -2.899 0.909 0.512; H -2.070 -1.253 1.917; C -0.308 -0.458 -1.716; O -0.489 -0.759 -2.829; C 1.848 -0.591 -0.185; N 2.613 -1.460 -0.606; C 2.204 -2.675 -1.300; H 1.111 -2.829 -1.240; H 2.493 -2.615 -2.364; H 2.718 -3.547 -0.862"}}], "notes_on_the_results": {"doubts": ["ωB97M-V lies 0.34 eV outside the other functionals' range for e⁻ + RhCp(CO)(CNMe) → RhCp(CNMe)⁺ + CO + 2 e⁻ (and over 0.3 eV for 1 more threshold), so the main value is unsure. In smaller compounds of transition metals where it did so, CCSD(T) usually lay towards the others.", "The methods disagree on the spin of Rh(CO)(CNMe)⁺: the triplet is lower in ωB97M-V, by up to 0.06 eV. The relaxed Rh(CO)(CNMe)⁺ is taken as the singlet in every method.", "The singlet of RhCp(CNMe) lies too close to its triplet to be sure of its spin.", "In the reference determinant of B2GP-PLYP-D3(BJ), RhCp(CNMe)⁻ is a mixture of spins (⟨S²⟩ is 0.94, against 0.75 for a pure doublet), which makes B2GP-PLYP-D3(BJ) less sure.", "The methods disagree on the spin of RhCp(CO): the triplet is lower in r²SCAN-D4, by up to 0.03 eV. The relaxed RhCp(CO) is taken as the singlet in every method."]}, "run_times": ["ωB97X-D3(BJ) relaxations of a neutral species, with its vibrations, and its single points in four functionals and with spin–orbit coupling, and its ions at that structure, its Hartree–Fock orbitals and its dipole in small fields, in PySCF (19 atoms): 1,763 s on 16 vCPUs (AMD EPYC).", "search over the ions' shapes, conformers and spins, with the learned potential OrbMol-v2, 6 runs (6 to 19 atoms): 18 to 172 s each on 4 vCPUs (AMD EPYC, Intel Xeon).", "ωB97X-D3(BJ) relaxations of a cation, with its vibrations, and its single points in four functionals and with spin–orbit coupling, in PySCF (19 atoms): 1,837 s on 16 vCPUs (AMD EPYC).", "ωB97X-D3(BJ) relaxations of an anion, with its vibrations, and its single points in four functionals and with spin–orbit coupling, in PySCF (19 atoms): 2,525 s on 16 vCPUs (Intel Xeon).", "search over shapes, conformers and spins, with the learned potential OrbMol-v2 (9 atoms): 19 s on 4 vCPUs (Intel Xeon).", "ωB97X-D3(BJ) relaxations of a neutral species, with its vibrations, and its single points in four functionals and with spin–orbit coupling, and its ions at that structure, its Hartree–Fock orbitals and its dipole in small fields, in PySCF, 3 runs (9 to 17 atoms): 647 to 2,475 s each on 8 vCPUs (AMD EPYC).", "ωB97X-D3(BJ) relaxations of a cation, with its vibrations, and its single points in four functionals and with spin–orbit coupling, in PySCF, 3 runs (9 to 17 atoms): 653 to 1,280 s each on 8 vCPUs (AMD EPYC, Intel Xeon).", "ωB97X-D3(BJ) relaxations of an anion, with its vibrations, and its single points in four functionals and with spin–orbit coupling, in PySCF, 3 runs (9 to 17 atoms): 683 to 2,433 s each on 8 vCPUs (AMD EPYC, Intel Xeon).", "ωB97X-D3(BJ) relaxations of a neutral species, with its vibrations, and its single points in four functionals and with spin–orbit coupling, and its ions at that structure, its Hartree–Fock orbitals and its dipole in small fields, in PySCF, 3 runs (2 to 10 atoms): 21 to 519 s each on 4 vCPUs (AMD EPYC).", "ωB97X-D3(BJ) relaxations of a cation, with its vibrations, and its single points in four functionals and with spin–orbit coupling, in PySCF, 3 runs (2 to 10 atoms): 26 to 537 s each on 4 vCPUs (AMD EPYC).", "ωB97X-D3(BJ) relaxations of an anion, with its vibrations, and its single points in four functionals and with spin–orbit coupling, in PySCF, 2 runs (6 to 10 atoms): 338 to 441 s each on 4 vCPUs (AMD EPYC).", "ωB97X-D3(BJ) relaxations of an anion, in PySCF (2 atoms): 14 s on 4 vCPUs (AMD EPYC)."]}